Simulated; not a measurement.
{"formula": "C8H10N8O4Zn2", "space_group": "C2/c", "property": "band gap", "method": {"name": "HSE06, without phonons or spin–orbit coupling, but for the values that name the coupling", "program": "dft", "known_error": "In our tests on crystals other than halides to which it gave 4 to 6 eV, HSE06 missed 14 measured band gaps by 0.4 eV on average, nearly always too narrow, and 28 edges of absorption by as much, either way."}, "structure": {"cell": {"a": 22.192, "b": 8.283, "c": 9.195, "beta": 111.67}, "sites": [["Zn", "8f", 0.1732, 0.2358, 0.0318], ["C", "8f", 0.007, 0.4166, 0.5365], ["C", "8f", 0.0525, 0.3243, 0.9703], ["C", "8f", 0.1509, 0.0341, 0.7409], ["C", "8f", 0.2496, 0.0019, 0.7657], ["O", "8f", 0.0469, 0.1819, 0.9214], ["O", "8f", 0.1075, 0.3948, 0.0275], ["N", "8f", 0.0869, 0.013, 0.696], ["N", "8f", 0.1861, 0.1413, 0.848], ["N", "8f", 0.1895, 0.055, 0.186], ["N", "8f", 0.2498, 0.3828, 0.1361], ["H", "8f", 0.033, 0.3421, 0.4808], ["H", "8f", 0.0395, 0.4237, 0.6594], ["H", "8f", 0.0611, 0.0879, 0.7379], ["H", "8f", 0.064, 0.0442, 0.0926], ["H", "8f", 0.207, 0.458, 0.7481]], "relaxed_in": "r²SCAN+rVV10", "starting_structure": "a measured one from the Crystallography Open Database"}, "values": {"band_gap_eV": 5.38, "gap_type": "direct", "valence_top_at": "Γ", "conduction_bottom_at": "Γ", "least_direct_gap_eV": 5.38, "band_gap_with_spin_orbit_eV": 5.38}, "ground_state": {"method": "r²SCAN+rVV10", "program": "dft", "energy_above_hull_meV_per_atom": 129, "band_gap_eV": 4.45, "magnetic_order": "none"}, "notes_on_the_results": {"notes": ["Spin–orbit coupling doesn't change the gap in r²SCAN on this structure, and so is taken not to change HSE06's."]}, "run_times": {"this_property": ["HSE06 single point with band energies (64 atoms, 9 k-points, bands at 6 k-points): 48 s on 16 vCPUs (AMD EPYC).", "r²SCAN single point, 2 runs (64 atoms): 11 s (15 k-points) and 18 s (48 k-points) on 16 vCPUs (AMD EPYC).", "r²SCAN single point with band energies, 2 runs (64 atoms, 15 k-points): 14 s (bands at 13 k-points) and 27 s (bands at 58 k-points) on 16 vCPUs (AMD EPYC).", "r²SCAN+SOC single point with band energies (64 atoms, 15 k-points, with a search for the band edges over many further k-points): 58 s on 16 vCPUs (AMD EPYC).", "Together these used 47 vCPU-minutes.", "Of these, the runs added for a study of the band edges with spin–orbit coupling (methods run: r²SCAN, r²SCAN+SOC) used 34 vCPU-minutes.", "A calculation may also rest on runs that weren't added for it."]}}